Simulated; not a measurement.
{"formula": "C6H20CuNiO16", "space_group": "P-1", "property": "electric field gradients and quadrupole couplings", "method": {"name": "r²SCAN+U+rVV10 (U = 2.4 eV on Ni)", "program": "our DFT code", "known_error": "In our tests on 74 crystals, none a known magnet or with a U, 83 quadrupole couplings lay typically 10% from the measured ones, but small ones can be far off, and in four salts with nearly degenerate d orbitals Fe's Mössbauer splittings were mostly 1.6 to 3 times too large."}, "notes": ["The gradients are for atoms at rest. Vzz is the tensor's principal value of largest size. A coupling is the size of eQVzz/h, for the isotope's tabulated quadrupole moment Q (Stone, IAEA, INDC(NDS)-0833, 2021). A site's number counts its element's sites in the structure's order.", "The gradient at Ni is less sure than the known error says. In our repeats of gradients over 0.3 × 10²¹ V/m² that passed our other checks, our DFT code's and VASP's sizes differed by over a quarter at 17 of 48 sites of Ni and 12 of 44 of Ir, against 4% of all others.", "The gradients are those of the magnetic state, whose order, uneven filling of the orbitals or slight distortion can give a site a gradient or an asymmetry that the structure's symmetry forbids. Where it makes a site's atoms differ, the largest is given. An NQR line leaves out the hyperfine field of that order, which would split it.", "Our tests had no ²H. Where water or a CH₃, NH₃ or NH₄ group turns, a measured coupling is an average, and can be far smaller.", "The remaining notes are on the crystal's structure and ground state.", "r²SCAN binds monovalent Cu in oxides too weakly against divalent Cu and the metal, by about 0.1 eV for each Cu atom in our test against measurement. So it makes Cu₂O unstable against CuO and Cu, though the real one is stable.", "r²SCAN+U+rVV10 can choose the wrong magnetic order, or give one to a crystal that really has none."], "caution": "Some of these results are doubtful; see the notes after them.", "values": {"sites": {"Cu": {"Vzz_1e21_V_per_m2": -16.6, "asymmetry": 0.12, "Vzz_axis": "at 89° to its shortest bond (to O)", "isotope": "63Cu", "quadrupole_coupling_size_MHz": 88.1, "highest_NQR_line_MHz": 44.2}, "Ni": {"Vzz_1e21_V_per_m2": -2.26, "asymmetry": 0.47, "isotope": "61Ni", "quadrupole_coupling_size_MHz": 8.85, "highest_NQR_line_MHz": 4.58}, "H1": {"Vzz_1e21_V_per_m2": 2.8, "asymmetry": 0.06, "isotope": "2H", "quadrupole_coupling_size_MHz": 0.193, "highest_NQR_line_MHz": 0.148}, "H2": {"Vzz_1e21_V_per_m2": 2.95, "asymmetry": 0.14, "isotope": "2H", "quadrupole_coupling_size_MHz": 0.204, "highest_NQR_line_MHz": 0.16}, "H3": {"Vzz_1e21_V_per_m2": 3.26, "asymmetry": 0.14, "isotope": "2H", "quadrupole_coupling_size_MHz": 0.225, "highest_NQR_line_MHz": 0.177}, "H4": {"Vzz_1e21_V_per_m2": 3.12, "asymmetry": 0.11, "isotope": "2H", "quadrupole_coupling_size_MHz": 0.216, "highest_NQR_line_MHz": 0.168}, "H5": {"Vzz_1e21_V_per_m2": 2.61, "asymmetry": 0.02, "isotope": "2H", "quadrupole_coupling_size_MHz": 0.18, "highest_NQR_line_MHz": 0.136}, "H6": {"Vzz_1e21_V_per_m2": 3.64, "asymmetry": 0.09, "isotope": "2H", "quadrupole_coupling_size_MHz": 0.251, "highest_NQR_line_MHz": 0.194}, "H7": {"Vzz_1e21_V_per_m2": 2.95, "asymmetry": 0.14, "isotope": "2H", "quadrupole_coupling_size_MHz": 0.204, "highest_NQR_line_MHz": 0.16}, "H8": {"Vzz_1e21_V_per_m2": 3.38, "asymmetry": 0.09, "isotope": "2H", "quadrupole_coupling_size_MHz": 0.234, "highest_NQR_line_MHz": 0.181}, "H9": {"Vzz_1e21_V_per_m2": 3.45, "asymmetry": 0.13, "isotope": "2H", "quadrupole_coupling_size_MHz": 0.239, "highest_NQR_line_MHz": 0.187}, "H10": {"Vzz_1e21_V_per_m2": 3.24, "asymmetry": 0.12, "isotope": "2H", "quadrupole_coupling_size_MHz": 0.224, "highest_NQR_line_MHz": 0.175}, "C1": {"Vzz_1e21_V_per_m2": 3.97, "asymmetry": 0.39}, "C2": {"Vzz_1e21_V_per_m2": 0.82, "asymmetry": 0.75}, "C3": {"Vzz_1e21_V_per_m2": 4.07, "asymmetry": 0.41}, "O1": {"Vzz_1e21_V_per_m2": -12.3, "asymmetry": 0.66, "isotope": "17O", "quadrupole_coupling_size_MHz": 7.64, "highest_NQR_line_MHz": 2.14}, "O2": {"Vzz_1e21_V_per_m2": 10.1, "asymmetry": 0.78, "isotope": "17O", "quadrupole_coupling_size_MHz": 6.26, "highest_NQR_line_MHz": 1.72}, "O3": {"Vzz_1e21_V_per_m2": -14.1, "asymmetry": 0.63, "isotope": "17O", "quadrupole_coupling_size_MHz": 8.73, "highest_NQR_line_MHz": 2.45}, "O4": {"Vzz_1e21_V_per_m2": 10.2, "asymmetry": 0.73, "isotope": "17O", "quadrupole_coupling_size_MHz": 6.34, "highest_NQR_line_MHz": 1.76}, "O5": {"Vzz_1e21_V_per_m2": -13.4, "asymmetry": 0.51, "isotope": "17O", "quadrupole_coupling_size_MHz": 8.28, "highest_NQR_line_MHz": 2.37}, "O6": {"Vzz_1e21_V_per_m2": -11.9, "asymmetry": 0.78, "isotope": "17O", "quadrupole_coupling_size_MHz": 7.39, "highest_NQR_line_MHz": 2.03}, "O7": {"Vzz_1e21_V_per_m2": -12.6, "asymmetry": 0.83, "isotope": "17O", "quadrupole_coupling_size_MHz": 7.77, "highest_NQR_line_MHz": 2.11}, "O8": {"Vzz_1e21_V_per_m2": -13.2, "asymmetry": 0.49, "isotope": "17O", "quadrupole_coupling_size_MHz": 8.18, "highest_NQR_line_MHz": 2.35}}}, "structure": {"cell": {"a": 5.135, "b": 7.437, "c": 10.06, "alpha": 107.08, "beta": 97.59, "gamma": 97.21}, "sites": [["Cu", "1a", 0, 0, 0], ["Ni", "1b", 0, 0, 0.5], ["H", "2i", 0.1618, 0.5456, 0.3153], ["H", "2i", 0.2268, 0.9804, 0.7352], ["H", "2i", 0.2539, 0.9628, 0.2848], ["H", "2i", 0.2657, 0.3422, 0.6785], ["H", "2i", 0.2832, 0.4841, 0.1564], ["H", "2i", 0.2782, 0.2851, 0.8838], ["H", "2i", 0.308, 0.8039, 0.6273], ["H", "2i", 0.3393, 0.3112, 0.5255], ["H", "2i", 0.403, 0.8534, 0.3753], ["H", "2i", 0.4828, 0.177, 0.9443], ["C", "2i", 0.1221, 0.6261, 0.8654], ["C", "2i", 0.1558, 0.4278, 0.2199], ["C", "2i", 0.2934, 0.2783, 0.2586], ["O", "2i", 0.1637, 0.8808, 0.6422], ["O", "2i", 0.1971, 0.789, 0.9592], ["O", "2i", 0.2317, 0.8923, 0.3527], ["O", "2i", 0.2524, 0.1065, 0.1764], ["O", "2i", 0.2711, 0.5034, 0.845], ["O", "2i", 0.2936, 0.2452, 0.5929], ["O", "2i", 0.3024, 0.1595, 0.8897], ["O", "2i", 0.457, 0.3319, 0.3722]], "relaxed_in": "r²SCAN+U+rVV10 (U = 2.4 eV on Ni)", "starting_structure": "a measured one from the Crystallography Open Database"}, "ground_state": {"method": "r²SCAN+U+rVV10", "program": "our DFT code", "energy_above_hull_meV_per_atom": 46, "magnetic_order": "ferromagnetic", "kind_of_order_is_decided_in_this_method": false}, "notes_on_the_results": {"notes": ["By Löwdin's projections, Cu's d orbitals hold 9.26 electrons, and dxy + dx²−y² − (dxz + dyz)/2 − dz² is −0.65, with z along the axis of Vzz. These counts move charge from anions to cations, so they compare only between sites with like neighbours, and to about 0.03 electron. A positive imbalance makes Vzz more positive, but uneven p orbitals, which aren't counted, often outweigh it.", "Where the asymmetry is near 1, Vzz's sign and axis say little.", "The remaining notes are on the crystal's structure and ground state.", "The magnetic order is undecided, since the lowest states are too close to rank with confidence.", "The crystal has moments on Cu, which has no U, and in our tests on such compounds the gap in r²SCAN+U+rVV10 was typically a third of HSE06's."]}, "run_times": {"this_property": ["Our DFT code, r²SCAN+U+rVV10 single point with electric field gradients (44 atoms, 128 k-points, spin-polarised): 91 s on 16 vCPUs (AMD EPYC).", "Our DFT code, r²SCAN+U+rVV10 single point (44 atoms, 128 k-points, spin-polarised): 2.3 min on 16 vCPUs (AMD EPYC).", "Together these used 61 vCPU-minutes."]}}